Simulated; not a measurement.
{"step": "SiH4* → SiH3* + H*", "covered_by": "acac*, 5 in the cell, or 3.4 a nm²", "abbreviations": {"acac": "acetylacetonate, C5H7O2"}, "face": "CoSi₂(111)", "about": "Part of a network of reactions for the thermal atomic layer deposition of CoSi2 on itself. The slab was cut from the crystal at rev-vdW-DF2's lattice (a = 5.349 Å), and is 10.7 Å thick, with its lowest 50% of atoms held and Si outermost. In rev-vdW-DF2 it had the lowest surface energy of 18 endings of 9 low-index faces that aren't polar, each in its smallest cell, at chemical potentials midway between those of the film's equilibria with its two neighbouring solids. In rev-vdW-DF2's tests of this slab with Cl, CO and an adatom, a finer k-mesh than the energies' moved an energy of adsorption by up to 0.02 eV (1.6%), a wider cell (where the site was the same) by 0.01 eV (1.2%), and more held layers by 0.09 eV (7.5%), where the percentages are of those energies' mean size.", "method": "Plane-wave PAW DFT in our DFT code. rev-vdW-DF2 made the structures and vibrations, from starts that learned potentials proposed, and r²SCAN+rVV10, optB88-vdW and RPBE are single points on those structures. optB88-vdW is close kin to rev-vdW-DF2, so their agreement shows little. RPBE has no dispersion, so it binds large fragments too weakly, to the slab and to each other. A star marks what is adsorbed. Energies are electronic, with no zero-point energy unless they say so. PET-MAD ran with D3 dispersion. The slab is Co48Si96, with its lowest 72 atoms held, in a cell of 1.49 nm² by 30 Å, with a dipole correction. Its k-mesh is 2×2 shifted for structures and 3×3 shifted for energies, which are extrapolated from a Gaussian smearing of 0.2 eV. Each energy had a search for lower electronic states. rev-vdW-DF2's also tested for a magnet, and the other methods have spin only where it found one. In a bond or a structure the slab's atoms are marked (s) and the layer's (l), and z is from the slab's highest atom under the layer alone. Atoms count as bonded within 1.22 times the sum of their covalent radii plus 0.1 Å, and hollows of different stacking aren't told apart. Wavenumbers are with the slab held still, so by the reduced mass the stretch of a bond to one of its atoms is too low, by up to about half where that atom is much the lighter. The layer is held still too, so the stretch of a heavy atom's bond to one of its light atoms can be several times too low. The layer's copies are spectators, and whatever the equation names is added to them. Every structure has that same count, which stay whole on the slab but are arranged anew, and its energy is taken against the layer alone, as its own search arranged it, which needn't be the lowest way. What is added can squeeze the spectators into the rest of a small cell, which can cost more than on a wide face at this coverage. Only a metal atom that is added, bare or in a complex, may bond to spectators, and not if one of its ligands is their like. Any other bond to one counts as another species, and so as another step. Whether such a layer would form, or last at a process's temperature, isn't tested here. Each reactant and product is at its lowest found, in a cell of its own with the whole layer. But SiH4* was sought by landing the free molecule, so a lower form may lie behind a barrier. A path may pass through such a form, and the values still count from the given one.", "the_layer_alone_in_rev-vdW-DF2": {"copies_by_their_bonds": {"O to 1 Si (×2)": 5}}, "search": "The learned potential PET-MAD began 18 scans and 40 guesses with the bonds half made, tried tops in 128 further arrangements of the spectators, and refined the lowest. DFT tried 3 of its lowest paths, and a lower one may exist. Moves between sites, of the spectators too, are taken to be faster than the step.", "known_errors": ["Against 15 barriers of small molecules on Ru, Rh, Ir and NiAl, derived from measurements (three are those of functionals that match molecular beams, one of them RPBE), the mean absolute error was 0.41 eV (46% of the mean size) in rev-vdW-DF2, 0.50 (55%) in r²SCAN+rVV10, 0.35 (39%) in optB88-vdW and 0.16 (18%) in RPBE. On average rev-vdW-DF2 put the 7 from the gas 0.56 eV (77%) too low, the 5 splittings on the surface 0.29 eV (31%) too low and the 3 recombinations 0.28 eV (22%) too high. In rev-vdW-DF2, 29 differences between them of over 0.2 eV (0.87 on average) were 58% off, and 86% had the right sign. So rev-vdW-DF2 missed our pass mark (0.2 eV and 25%, with differences under 50% off and 85% right in sign). RPBE met it. Trends between faces are barely tested. No measured case had a halogen, a precursor or a large ligand, or was on Mo or a silicide.", "That check is of clean faces. Among spectators only two values were checked, water's binding among O on Ru and CO's barrier to burning among O on Rh (with 0.44 of a layer, against the measured 0.5), and the mean absolute error was 0.18 eV (20% of the mean size) in rev-vdW-DF2, 0.33 (37%) in r²SCAN+rVV10, 0.18 (21%) in optB88-vdW and 0.27 (30%) in RPBE. These are too few for a pass.", "A lower arrangement may exist. A fragment that is no step's reactant has seldom had such a start.", "Of 161 random states and tops on covered faces, a search twice as long from another seed found one lower by over 0.1 eV for 29 (18%), by 1.12 eV at most, and only a higher one for 25. It found one for 1 of the 2 that had none.", "In 14 random cases with no spin in the narrower cells, VASP's r²SCAN+rVV10 gave the saddles' heights over their two ends within 0.008 eV of this program's on average (1.0% of their mean size), and 0.04 eV at worst."], "outcome": "The top is a saddle that was converged on DFT's forces, with a negative curvature along its mode. DFT relaxations from its two sides gave the structures before and after it. Those could stop at 0.05 eV/Å, so either may be a shelf and no true minimum.", "top_above_the_reactants_eV": {"covered": {"r²SCAN+rVV10": 2.2, "optB88-vdW": 1.26, "RPBE": 1.95}}, "top_above_the_free_molecule_eV": {"covered": {"r²SCAN+rVV10": 2.01, "optB88-vdW": 0.98, "RPBE": 2.04, "signs": "agree"}}, "top_above_the_products_eV": {"covered": {"r²SCAN+rVV10": 3.58, "optB88-vdW": 0.9, "RPBE": 1.36}}, "reaction_energy_eV": {"covered": {"r²SCAN+rVV10": -1.38, "optB88-vdW": 0.36, "RPBE": 0.59, "signs": "differ"}, "clean": {"rev-vdW-DF2": -1.02, "r²SCAN+rVV10": -1.31, "optB88-vdW": -0.86, "RPBE": -0.82}}, "rates": {"about": "By transition-state theory, at kT/h over the highest in free energy of the top and the two sides, with no tunnelling, diffusion or count of equivalent paths. Where two fragments meet, a constant is per site, and is to be multiplied by both coverages. The adsorbate's atoms vibrate harmonically on a rigid slab, with imaginary modes and those under 50 cm⁻¹ raised to that, which understates the entropy of what is loosely bound. They leave out the layer's own vibrations and the entropy of its arrangements.", "°C": [200, 300, 400], "forward": {"rev-vdW-DF2_zero_point_change_to_the_top_eV": -0.04, "rev-vdW-DF2_prefactor_over_the_top_at_300_°C_per_s": "1.8e+10", "log10_rate_constant_per_s": {"rev-vdW-DF2": [-5.0, -2.4, -0.6], "r²SCAN+rVV10": [-12.7, -8.8, -6.0], "optB88-vdW": [-2.7, -0.5, 1.1], "RPBE": [-10.0, -6.6, -4.1], "range": [10.0, 8.3, 7.1], "range_without_RPBE": [10.0, 8.3, 7.1]}}, "backward": {"rev-vdW-DF2_zero_point_change_to_the_top_eV": -0.01, "rev-vdW-DF2_prefactor_over_the_top_at_300_°C_per_s": "8.0e+12", "log10_rate_constant_per_s": {"rev-vdW-DF2": [-5.5, -2.3, 0.0], "r²SCAN+rVV10": [-25.1, -18.5, -13.8], "optB88-vdW": [3.4, 5.1, 6.2], "RPBE": [-1.5, 1.0, 2.8], "range": [28.5, 23.6, 20.0], "range_without_RPBE": [28.5, 23.6, 20.0]}}, "from_the_gas": {"about": "Of an ideal gas that is trapped at every collision, and then either leaves or takes this step, on 15 sites a nm². It assumes a free way to where the path begins, which may be a ready hole in the layer, so the real chance may be orders of magnitude lower.", "collisions_per_site_and_s_at_10_Pa": [14000.0, 13000.0, 12000.0], "log10_chance_per_collision_if_the_way_in_is_free": {"rev-vdW-DF2": [-16.8, -14.3, -12.6], "r²SCAN+rVV10": [-24.6, -20.8, -18.0], "optB88-vdW": [-13.6, -11.7, -10.3], "RPBE": [-24.9, -21.0, -18.2], "range": [11.3, 9.3, 7.9], "range_without_RPBE": [11.0, 9.1, 7.7]}}}, "in_rev-vdW-DF2": {"apart": {"SiH4*": "it lies clear of the slab", "H*": "H to 1 Co", "SiH3*": "Si to 1 Co and 1 Si; H to 1 Co"}, "along_the_path": {"before": {"eV_against_the_top_on_the_structures_mesh": -0.5, "bonded": "no bond to the slab"}, "top": {"eV_against_the_top_on_the_structures_mesh": 0.0, "parting_Si1–H4_Å": 1.64, "bonded": "Si to 1 Si; H to 1 Si"}, "after": {"eV_against_the_top_on_the_structures_mesh": -1.23, "parting_Si1–H4_Å": 2.65, "bonded": "Si to 1 Si; H to 1 Co"}}, "at_the_top": {"bonds_to_the_slab_Å": {"Si1–Si(s)": [2.6], "H4–Si(s)": [1.79]}, "own_bonds_Å": {"Si1–H2": 1.49, "Si1–H3": 1.52, "Si1–H4": 1.64, "Si1–H5": 1.49}, "bader_charge_e": -0.22, "bader_charges_e": {"Si1": 2.39, "H2": -0.64, "H3": -0.67, "H4": -0.66, "H5": -0.63}, "work_function_eV": {"the_layer_alone": 2.62, "with_it": 2.57}, "wavenumbers_cm-1": "408i 123 127 312 370 470 624 759 873 942 1006 1171 1997 2158 2185", "to_the_nearest_spectators_Å": ["H5–H(l) 2.04", "H3–H(l) 2.25", "Si1–H(l) 2.89"], "structure_Å": "Si1 0.00 0.00 2.24; H2 0.35 1.43 2.44; H3 0.50 -0.74 3.47; H4 1.17 -0.56 1.24; H5 -1.47 -0.26 2.30; Si(s) 0.19 -0.72 -0.24; H(l) -2.23 -1.41 3.80; H(l) -0.27 -2.73 4.20; H(l) 2.43 0.20 3.78"}}, "notes": ["Some of the clean face's values are from a cell of another width.", "On the clean face, the Si–H distance is already 2.01 Å in the minimum before the saddle, which is past what counts as a bond. ", "Where a top lies below the reactants or the products, the barrier is only the rise to the higher of those."], "notes_on_the_results": {"doubts": ["SiH4*, with the layer, moves an atom of the slab by about 0.82 Å, so it doesn't simply lie on the face as that was cut.", "H*, with the layer, moves an atom of the slab by about 1.4 Å, so it doesn't simply lie on the face as that was cut.", "SiH3*, with the layer, moves an atom of the slab by about 0.96 Å, so it doesn't simply lie on the face as that was cut.", "The top, with the layer, moves an atom of the slab by about 0.82 Å, so it doesn't simply lie on the face as that was cut."]}, "run_times": ["a search for a fragment's layers with the learned potential PET-MAD (270 atoms): 12,859 s on 16 vCPUs (AMD EPYC).", "anneals by molecular dynamics, and relaxations with a learned potential, and not DFT (214 atoms): 112 s on one shared H100.", "relaxations with a learned potential, and not DFT (214 atoms): 5 s on one shared H100.", "rev-vdW-DF2 relaxation of a slab in our DFT code, 5 runs (214 atoms): 322 to 832 s each on 16 vCPUs (AMD EPYC).", "rev-vdW-DF2 single point on a slab in our DFT code, with a search for lower electronic states, 3 runs (214 to 219 atoms): 415 to 589 s each on 32 vCPUs (AMD EPYC).", "a search for a fragment's poses with the learned potential PET-MAD (149 atoms): 226 s on 16 vCPUs (AMD EPYC).", "a search for a step's saddles with the learned potential PET-MAD, 2 runs (149 to 219 atoms): 4,408 to 10,069 s each on 16 vCPUs (Intel Xeon).", "a search for a fragment's poses among spectators with the learned potential PET-MAD (219 atoms): 1,778 s on 16 vCPUs (Intel Xeon).", "rev-vdW-DF2 search for a saddle and its ends in our DFT code, with the learned potential PET-MAD choosing the steps (219 atoms): 2,827 s on 16 vCPUs (Intel Xeon).", "r²SCAN+rVV10 single point on a slab in our DFT code, with a search for lower electronic states, 2 runs (214 to 219 atoms): 204 to 353 s each on 32 vCPUs (AMD EPYC, Intel Xeon).", "optB88-vdW single point on a slab in our DFT code, with a search for lower electronic states, 2 runs (214 to 219 atoms): 59 to 65 s each on 32 vCPUs (AMD EPYC).", "RPBE single point on a slab in our DFT code, with a search for lower electronic states, 2 runs (214 to 219 atoms): 46 to 63 s each on 32 vCPUs (AMD EPYC).", "rev-vdW-DF2 single point on a slab in our DFT code, with a search for lower electronic states (214 atoms): 122 s on 16 vCPUs (Intel Xeon).", "rev-vdW-DF2 force constants of an adsorbate by finite differences in our DFT code (219 atoms): 839 s on 16 vCPUs (AMD EPYC)."]}